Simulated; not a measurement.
{"formula": "K3NaPo2", "space_group": "Ibam", "property": "Bader charges", "method": {"name": "r²SCAN+rVV10, with Bader's analysis of the density", "program": "our DFT code", "known_error": "In our tests on over 100 crystals, our DFT code's and VASP's mean charges of an element differed by 0.01 e in the median, and by about 0.3 e at most, in perchlorates, where our DFT code's match a calculation with all the electrons."}, "notes": ["Sites are numbered by element in the order of the structure's list, and are given only where an element's atoms differ by 0.05 e or more.", "A Bader charge is not an oxidation state: in a salt it's usually smaller, and in an alloy it also counts how the atoms share the space.", "Our own script averages the atoms' charges, and gives any maximum of the density on a bond between two like atoms of a non-metal or metalloid to those atoms.", "The values leave out spin–orbit coupling.", "The remaining notes are on the crystal's structure and ground state.", "Nearly all the compounds of Po from which the hull is built are copies of like elements' compounds, so a missing competing phase is likelier than usual.", "Without spin–orbit coupling, the gap in r²SCAN+rVV10 of a compound of Pb, Bi or Po can be far wider than the real one, as it is in PbTe and Bi₂Te₃.", "With spin–orbit coupling a gap in r²SCAN+rVV10 is usually too narrow, so it needn't be nearer the real one than the gap without."], "values": {"mean_charges_e": {"K": 0.76, "Na": 0.8, "Po": -1.54}, "charges_of_unlike_sites_e": {"K1": 0.72, "K2": 0.79}, "mean_basin_volumes_Å3": {"K": 25.8, "Na": 11.6, "Po": 75.7}}, "structure": {"cell": {"a": 7.496, "b": 17.572, "c": 7.317}, "sites": [["K", "4a", 0, 0, 0.25], ["K", "8j", 0.2432, 0.3207, 0], ["Na", "4b", 0.5, 0, 0.25], ["Po", "8j", 0.2269, 0.6194, 0]], "relaxed_in": "r²SCAN+rVV10", "starting_structure": "a guess, made by putting other elements into another crystal's structure, with its cell estimated from like compounds, by learned potentials and a fit to DFT's volumes"}, "ground_state": {"method": "r²SCAN+rVV10", "program": "our DFT code", "energy_above_hull_meV_per_atom": 36, "magnetic_order": "none"}, "run_times": {"this_property": ["Our DFT code, r²SCAN+rVV10 single point with Bader charges (12 atoms, 75 k-points): 78 s on 4 vCPUs (Intel Xeon)."]}}